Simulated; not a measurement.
{"formula": "CsAuUS3", "space_group": "Cmcm", "property": "Bader charges", "method": {"name": "r²SCAN+rVV10, with Bader's analysis of the density", "program": "our DFT code", "known_error": "In our tests on over 100 crystals, our DFT code's and VASP's mean charges of an element differed by 0.01 e in the median, and by about 0.3 e at most, in perchlorates, where our DFT code's match a calculation with all the electrons."}, "notes": ["A Bader charge is not an oxidation state: in a salt it's usually smaller, and in an alloy it also counts how the atoms share the space.", "Our own script averages the atoms' charges, and gives any maximum of the density on a bond between two like atoms of a non-metal or metalloid to those atoms.", "The values leave out spin–orbit coupling.", "The remaining notes are on the crystal's structure and ground state.", "A partly filled 5f shell has several states in r²SCAN, and a calculation can end in one that is up to 0.1 eV per atom above the lowest, with another gap and another ranking of the magnetic orders.", "The ground state's moments on uranium are the spins alone, without the orbital moments that spin–orbit coupling brings. The real moments on uranium, and their order, may be quite different, or they may vanish.", "r²SCAN puts the filled 5f levels of uranium too high and the empty ones too low, so the real gap may be much wider than r²SCAN's.", "The ground state's two gaps alone don't show whether spin–orbit coupling has inverted the bands.", "With spin–orbit coupling a gap in r²SCAN+rVV10 is usually too narrow, unless the bands are inverted, so it needn't be nearer the real one than the gap without.", "r²SCAN+rVV10 can choose the wrong magnetic order, or give one to a crystal that really has none."], "caution": "The crystal's structure or ground state is in some doubt; see the notes after the results.", "values": {"mean_charges_e": {"Cs": 0.82, "Au": -0.01, "U": 2.08, "S": -0.96}, "mean_basin_volumes_Å3": {"Cs": 35.7, "Au": 22.3, "U": 19.3, "S": 28.3}}, "structure": {"cell": {"a": 4.07, "b": 15.323, "c": 10.399}, "sites": [["Cs", "4c", 0, 0.2594, 0.25], ["Au", "4c", 0, 0.5535, 0.25], ["U", "4a", 0, 0, 0], ["S", "4c", 0, 0.946, 0.25], ["S", "8f", 0, 0.381, 0.5392]], "relaxed_in": "r²SCAN+rVV10", "starting_structure": "a calculated one from the Open Quantum Materials Database"}, "ground_state": {"method": "r²SCAN+rVV10", "program": "our DFT code", "energy_above_hull_meV_per_atom": 0, "magnetic_order": "ferromagnetic", "kind_of_order_is_decided_in_this_method": false}, "notes_on_the_results": {"notes": ["The remaining notes are on the crystal's structure and ground state.", "The magnetic order is undecided, since the lowest states are too close to rank with confidence.", "The magnetic order is in doubt, since the runs that ranked the orders may have filled the orbitals differently."]}, "run_times": {"this_property": ["Our DFT code, r²SCAN+rVV10 single point with Bader charges (12 atoms, 120 k-points, spin-polarised): 5.7 min on 16 vCPUs (Intel Xeon)."]}}